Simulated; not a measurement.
{"formula": "Sc6ZnIn5", "space_group": "Cmmm", "property": "relaxed structure and formation energy", "method": {"name": "r²SCAN", "program": "dft", "known_error": "On alloys and other crystals with few anions or none in our tests, it missed measured formation enthalpies by 0.05 eV per atom and volumes by 1.5% on average. Its competing phases and elements may have used any of our builds. Put on one zero, their energies agreed within 0.13 meV per atom in nine of ten, but about one magnetic run in fifty ended in another state."}, "notes": ["A learned potential took the relaxation's first steps, and DFT finished it. No distortion of lower symmetry was looked for, except any that an order of spins or orbitals brings, so the crystal may be unstable against one.", "The hull is built from a list of measured and predicted phases of these elements, in the same method. Most of those were relaxed by a learned potential and then loosely by DFT, which in a few left the potential's cell as it was.", "In our tests the cohesive energies of 22 transition metals missed by 0.4 eV per atom on average, and a compound carries its elements' errors in proportion.", "The states at the Fermi level are averaged over about 0.1 eV.", "A label such as Sc1 counts that element's sites, in the structure's order.", "The formation energy is relative to hcp Sc (ferromagnetic in r²SCAN, unlike the real metal; the moments lower that metal by about 40 meV per Sc atom), hcp Zn and tetragonal In.", "Our list of phases has no other structure of this formula, so none was compared.", "r²SCAN can give a metal moments that are too large, or that the real one lacks, and can choose the wrong order."], "structure": {"cell": {"a": 4.519, "b": 13.579, "c": 8.47}, "sites": [["Sc", "4k", 0, 0, 0.2421], ["Sc", "8n", 0, 0.3353, 0.2451], ["Zn", "2b", 0.5, 0, 0], ["In", "2c", 0.5, 0, 0.5], ["In", "4i", 0, 0.1638, 0], ["In", "4j", 0, 0.1668, 0.5]], "relaxed_in": "r²SCAN", "before_relaxation": {"source": "a calculated one from the Alexandria database", "space_group": "Cmmm", "cell": {"a": 4.572, "b": 13.722, "c": 8.381}, "sites": [["Sc", "4k", 0, 0, 0.2428], ["Sc", "8n", 0, 0.3353, 0.2454], ["Zn", "2b", 0.5, 0, 0], ["In", "2c", 0.5, 0, 0.5], ["In", "4i", 0, 0.164, 0], ["In", "4j", 0, 0.1671, 0.5]]}}, "values": {"formation_energy_eV_per_atom": -0.514, "energy_above_hull_meV_per_atom": 18, "cohesive_energy_eV_per_atom": 3.65, "band_gap_eV": 0.0, "states_at_fermi_level_per_eV_per_atom": 0.49, "unenhanced_sommerfeld_coefficient_mJ_per_K2_per_mol_of_atoms": 1.17, "density_g_per_cm3": 5.81, "volume_Å3_per_atom": 21.66, "magnetic_order": "antiferromagnetic", "kind_of_order_is_decided_in_this_method": true, "net_moment_μB_per_formula_unit": 0.0, "dimensions_of_bonding": 3, "is_polar": false, "nearest_neighbours_Å": {"Sc–In": 3.03, "Sc–Zn": 3.05}, "neighbours": {"Sc1": "6 In (2 at 3.03, 2 at 3.14 and 2 at 3.15 Å), 2 Zn at 3.05 Å and 4 Sc at 3.18 Å [cuboctahedron]", "Sc2": "1 Zn at 3.05 Å, 7 In at 3.07 to 3.15 Å and 4 Sc (2 at 3.18 and 2 at 3.24 Å) [cuboctahedron]", "Zn": "8 Sc at 3.05 Å and 4 In at 3.17 Å [cuboctahedron]", "In1": "8 Sc (4 at 3.11 and 4 at 3.14 Å) and 4 In at 3.20 Å [cuboctahedron]", "In2": "8 Sc (2 at 3.03, 4 at 3.07 and 2 at 3.12 Å), 2 Zn at 3.17 Å and 2 In at 3.25 Å [cuboctahedron]", "In3": "8 Sc (4 at 3.13 and 4 at 3.15 Å) and 4 In (2 at 3.19 and 2 at 3.20 Å) [cuboctahedron]"}, "lowest_mixture_of_other_formulas": [{"formula": "ScIn", "space_group": "P4/mmm", "share_of_atoms": 0.75, "formation_energy_eV_per_atom": -0.556, "structure_is_from": "the Materials Project"}, {"formula": "Sc3Zn2In", "space_group": "P4/mmm", "share_of_atoms": 0.25, "formation_energy_eV_per_atom": -0.457, "structure_is_from": "Alexandria"}], "energy_above_that_mixture_meV_per_atom": 18}, "run_times": {"relaxation_and_ground_state": ["The learned potential PET-MAD, first guess at the structure, which DFT may not use (12 atoms): 12 s on 4 vCPUs (AMD EPYC).", "r²SCAN single point, 2 runs (12 atoms): 15 s (162 k-points, light settings) and 25 s (45 k-points, spin-polarised) on 4 vCPUs (AMD EPYC).", "r²SCAN single point, 37 runs (spin-polarised): from 9 s (12 atoms, 162 k-points, light settings) to 43 s (24 atoms, 96 k-points, light settings) on 16 vCPUs (AMD EPYC), summing to 12 min.", "r²SCAN relaxation, 3 runs (12 atoms, spin-polarised): from 25 s (144 k-points, 6 steps) to 58 s (400 k-points, 5 steps) on 16 vCPUs (AMD EPYC), summing to 2.0 min.", "r²SCAN single point with band energies (12 atoms, 400 k-points, bands at 168 k-points, spin-polarised): 54 s on 16 vCPUs (AMD EPYC).", "Together these used 4.1 vCPU-hours."]}}